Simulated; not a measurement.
{"formula": "Fr2NaAs", "space_group": "P6_3/mmc", "property": "refractive index and optical absorption", "method": {"name": "r²SCAN with spin–orbit coupling, by independent particles, with the shift that would give HSE06's gap without the coupling, and without excitons, local fields or phonons", "program": "dft", "known_error": "In our tests it missed 15 measured gaps of compounds of Tl, Pb or Bi by 0.4 eV on average, mostly too low, and eight refractive indices were 4% too high."}, "notes": ["Each transition is smeared by 0.1 eV, which limits how well an onset is placed.", "The remaining notes are on the crystal's structure and ground state.", "Nearly all the compounds of Fr from which the hull is built are copies of like elements' compounds, so a missing competing phase is likelier than usual.", "The ground state's two gaps alone don't show whether spin–orbit coupling has inverted the bands."], "caution": "The crystal's structure or ground state is in some doubt; see the notes after the results.", "structure": {"cell": {"a": 5.291, "c": 14.299}, "sites": [["Fr", "4f", "1/3", "2/3", 0.601], ["Na", "2b", 0, 0, 0.25], ["As", "2c", "1/3", "2/3", 0.25]], "relaxed_in": "r²SCAN+rVV10", "starting_structure": "a guess, made by putting other elements into another crystal's structure, with its cell estimated from like compounds, by learned potentials and a fit to DFT's volumes"}, "values": {"refractive_index_at_long_wavelengths": 2.9, "electronic_permittivity": 8.43, "refractive_index_at_589_nm": 2.83, "refractive_index_at_589_nm_by_polarisation": {"across c": 2.63, "along c": 3.19}, "birefringence_at_long_wavelengths": 0.152, "birefringence_at_589_nm": 0.557, "abbe_number": null, "onset_of_direct_absorption_at_1_per_μm_eV": 0.58, "onset_above_band_gap_eV": 0.32, "onset_of_direct_absorption_at_10_per_μm_eV": 1.67, "direct_absorption_at_589_nm_per_μm": 45, "efficiency_of_an_ideal_solar_cell_0.5_μm_thick_by_direct_absorption_percent": 3.1}, "ground_state": {"method": "r²SCAN+rVV10", "program": "dft", "energy_above_hull_meV_per_atom": 3, "magnetic_order": "none"}, "notes_on_the_results": {"notes": ["Every transition is moved up by 0.14 eV, which without the coupling would make the least direct gap 0.45 eV, as in HSE06. The coupling narrows r²SCAN's least direct gap by 0.07 eV, to 0.23 eV, which the shift makes 0.38 eV. It narrows r²SCAN's band gap by 0.09 eV, and the same change turns the 0.35 eV in HSE06 into 0.26 eV.", "Some polarisation reaches 1 per μm at 0.54 eV, and at 1.00 eV all of them do, a spread of 0.46 eV. By axis, it is first reached at 0.54 eV across c and 1.00 eV along c.", "Up to 7 eV, the mean ε₂, smoothed by 0.1 eV, has peaks of 11 at 2.0 eV and 8.4 at 3.1 eV.", "Light of 589 nm lies above the direct gap, so the index there is the real part of a complex one, which we haven't tested and which can change fast with the wavelength. The mean index doesn't rise from 656 nm to 486, where it is 3.56 and 2.20, so it has no Abbe number.", "Sunlight (AM1.5G) offers 69.0 mA/cm² above the band gap of 0.26 eV, of which a film 500 nm thick on a mirror, with no reflection at its front, absorbs 63.2 by direct transitions. With only the radiative loss of a perfect absorber with that gap, a film's efficiency would be 3.1%.", "Without the coupling, by the same functional and shift, absorption would reach 1 per μm at 0.59 eV, which is 0.24 eV above its band gap of 0.35 eV; the spread between polarisations would be 0.47 eV; at 589 nm the absorption would be 59 per μm and the index 2.90; a film's efficiency would be 6.6%.", "The onsets share the error of HSE06's gap. In our tests on 27 semiconductors to which it gave under 1 eV, HSE06 missed the measured gap by 0.2 eV on average.", "The remaining notes are on the crystal's structure and ground state.", "In r²SCAN+rVV10, a gap as narrow as this crystal's is often half the real one, or less."]}, "run_times": {"this_property": ["r²SCAN single point, 2 runs (8 atoms): 13 s (50 k-points) and 18 s (147 k-points) on 4 vCPUs (Intel Xeon).", "r²SCAN single point with band energies, 2 runs (8 atoms, 108 k-points): 19 s (bands at 12 k-points) and 34 s (bands at 49 k-points) on 4 vCPUs (Intel Xeon).", "HSE06 single point with band energies, 2 runs (8 atoms, 50 k-points): 36 s (bands at 4 k-points) and 41 s (bands at 3 k-points) on 32 vCPUs (Intel Xeon).", "r²SCAN+SOC single point with band energies (8 atoms, 50 k-points, with a search for the band edges over many further k-points): 45 s on 16 vCPUs (AMD EPYC).", "r²SCAN+SOC ground state and band symmetries (8 atoms, 72 k-points): 59 s on 16 vCPUs (Intel Xeon).", "r²SCAN+SOC single point with independent-particle optics (8 atoms, 108 k-points, 6,912-point k-mesh for the optics, 116 empty bands): 40 min on 32 vCPUs (Intel Xeon).", "r²SCAN single point with independent-particle optics (8 atoms, 108 k-points, 6,912-point k-mesh for the optics, 58 empty bands): 95 s on 16 vCPUs (AMD EPYC).", "r²SCAN single point with independent-particle optics (8 atoms, 147 k-points, 58 empty bands, k·p interpolation between the k-points): 7.8 min on 4 vCPUs (Intel Xeon).", "Together these used 23 vCPU-hours."]}}